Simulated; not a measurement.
{"formula": "Sr3Fe2PtO9", "space_group": "P-3m1", "property": "lattice thermal conductivity", "of": {"temperature_K": 300}, "method": {"name": "harmonic phonons by finite displacements in r²SCAN+U", "program": "Our DFT code for the forces and phonopy 4.13 for the interpolation, with our own scripts for the force constants and sums", "known_error": "In our tests of r²SCAN, 11 of 136 crystals with a measured structure had an imaginary mode, and in 7 crystals whose lowest mode was at 20i to 73i cm⁻¹, VASP's lay within 9 cm⁻¹ of it."}, "notes": ["The electrons are smeared by 0.15 eV, which weakens any anomaly that comes from the Fermi surface.", "r²SCAN can invent an imaginary mode in a magnetic metal: in our test it gave a stable ferromagnet (hcp Co) a large one, in two programs.", "The k-points can move a metal's low modes far: in our tests a denser mesh raised one by half in one metal, and made a large imaginary one real in another.", "The values leave out spin–orbit coupling.", "The remaining notes are on the crystal's structure and ground state.", "The magnetic orders were compared without spin–orbit coupling, which is strong on Pt, and can change which is lowest.", "r²SCAN+U can choose the wrong magnetic order, or give one to a crystal that really has none."], "caution": "Some of these results are doubtful; see the notes after them.", "structure": {"cell": {"a": 5.523, "c": 6.797}, "sites": [["Sr", "1a", 0, 0, 0], ["Sr", "2d", "1/3", "2/3", 0.3313], ["Fe", "2d", "1/3", "2/3", 0.8394], ["Pt", "1b", 0, 0, 0.5], ["O", "3e", 0.5, 0, 0], ["O", "6i", 0.1675, 0.8325, 0.6679]], "relaxed_in": "r²SCAN+U (U = 2.5 eV on Fe)", "starting_structure": "a calculated one from the Alexandria database"}, "values": {"conductivity_W_per_m_K": null}, "ground_state": {"method": "r²SCAN+U", "program": "our DFT code", "energy_above_hull_meV_per_atom": 24, "magnetic_order": "ferromagnetic", "kind_of_order_is_decided_in_this_method": false}, "notes_on_the_results": {"notes": ["No conductivity was calculated, since the Boltzmann equation needs every phonon to be real.", "The imaginary modes weren't calculated again with more k-points, although too few can make one where the bands are steep.", "There are imaginary modes at 2 of the 4 wavevectors that were calculated. The lowest calculated mode is 112i cm⁻¹ at A. It has 100% of its kinetic energy on O. O moves furthest. So the crystal, as calculated, would distort at 0 K, unless zero-point motion prevents it. Heat can make such a structure stable, which harmonic phonons can't show.", "The remaining notes are on the crystal's structure and ground state.", "The magnetic order is undecided, since the lowest states are too close to rank with confidence.", "The ground state's Fermi level lies about 0.7 eV below a gap of about 0.6 eV, with 2 holes between them for every 15 atoms.", "The crystal comes out as a metal with its U, which suits insulators: a U favours moments, and an order of charges or orbitals that would open a gap can be missed."]}, "run_times": {"this_property": ["Our DFT code, r²SCAN+U single point, 57 runs (spin-polarised): from 12 s (15 atoms, 288 k-points) to 4.0 min (30 atoms, 144 k-points) on 16 vCPUs, summing to 80 min.", "phonopy, phonon spectrum and thermal properties from given force constants (15 atoms): 3 s on 4 vCPUs (Intel Xeon).", "phonopy, phonon density of states from given force constants (15 atoms): 2 s on 4 vCPUs (Intel Xeon).", "Together these used 21 vCPU-hours."]}}